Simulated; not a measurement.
{"formula": "Ca3LaZn4", "space_group": "P4/mmm", "property": "electric field gradients and quadrupole couplings", "method": {"name": "r²SCAN", "program": "dft", "known_error": "In our tests on 74 crystals, 83 quadrupole couplings of various elements lay typically 10% from the measured ones, and within 25% four times in five, though small ones can be far off."}, "notes": ["The gradients are for atoms at rest. Vzz is the tensor's principal value of largest size. A coupling is the size of eQVzz/h, for the isotope's tabulated quadrupole moment Q (Stone, IAEA, INDC(NDS)-0833, 2021). A site's number counts its element's sites in the structure's order."], "caution": "Some of these results are doubtful; see the notes after them.", "values": {"sites": {"Ca1": {"Vzz_1e21_V_per_m2": 0.33, "asymmetry": 0.0, "isotope": "43Ca", "quadrupole_coupling_size_MHz": 0.326, "highest_NQR_line_MHz": 0.07}, "Ca2": {"Vzz_1e21_V_per_m2": 0.89, "asymmetry": 0.0, "isotope": "43Ca", "quadrupole_coupling_size_MHz": 0.873, "highest_NQR_line_MHz": 0.187}, "Ca3": {"Vzz_1e21_V_per_m2": -0.02}, "La": {"Vzz_1e21_V_per_m2": 3.14, "asymmetry": 0.0, "Vzz_axis": "along c", "isotope": "139La", "quadrupole_coupling_size_MHz": 15.7, "highest_NQR_line_MHz": 3.36}, "Zn": {"Vzz_1e21_V_per_m2": -0.23, "asymmetry": 0.68, "isotope": "67Zn", "quadrupole_coupling_size_MHz": 0.678, "highest_NQR_line_MHz": 0.189}}}, "structure": {"cell": {"a": 5.237, "c": 7.28}, "sites": [["Ca", "1a", 0, 0, 0], ["Ca", "1b", 0, 0, 0.5], ["Ca", "1c", 0.5, 0.5, 0], ["La", "1d", 0.5, 0.5, 0.5], ["Zn", "4i", 0, 0.5, 0.2513]], "relaxed_in": "r²SCAN", "starting_structure": "a calculated one from the Alexandria database"}, "ground_state": {"method": "r²SCAN", "program": "dft", "energy_above_hull_meV_per_atom": 14, "magnetic_order": "none"}, "notes_on_the_results": {"notes": ["At Ca1, Ca2, Ca3 and Zn, a coarser mesh of k-points may change the gradient by up to a quarter, or by 0.04 × 10²¹ V/m² where it is small.", "At Ca3 the asymmetry comes out as 0.00, and 43Ca's coupling and highest NQR line as 0.017 and 0.004 MHz. Only Vzz is given as a value, and it shows only that the gradient is near zero, since in a metal so small a one may be mostly the k-mesh's noise."]}, "run_times": {"this_property": ["r²SCAN single point with electric field gradients (8 atoms, 1,936 k-points): 13 s on 16 vCPUs (AMD EPYC).", "r²SCAN single point with electric field gradients (8 atoms, 864 k-points): 24 s on 4 vCPUs (AMD EPYC).", "Together these used 5.1 vCPU-minutes."]}}